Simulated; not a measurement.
{"formula": "SrMoO3", "space_group": "C2/m", "property": "pair of antisites", "of": {"defect": "Mo and Sr on each other's sites", "charge": 0}, "method": {"name": "r²SCAN+U (U = 2.7 eV on Mo) supercell, relaxed in a fixed cell", "program": "dft", "known_error": "It wasn't checked against measurement; in our tests larger cells changed it by up to 0.52 eV, and may change it by more where the two atoms aren't neighbours or leave their sites."}, "notes": ["Only the neutral defect was calculated, though in a crystal with a gap a charged one may cost less.", "The remaining notes are on the crystal's structure and ground state.", "The gap in r²SCAN+U may be too narrow, but a U on Mo or W can also open a gap in a crystal that is really a metal.", "r²SCAN+U can choose the wrong magnetic order, or give one to a crystal that really has none.", "With a U, an order of the d orbitals can distort a crystal far more than it really does."], "caution": "The crystal's structure or ground state is in some doubt; see the notes after the results.", "structure": {"cell": {"a": 7.874, "b": 8.086, "c": 5.596, "beta": 133.94}, "sites": [["Sr", "4i", 0.2489, 0, 0.4986], ["Mo", "4e", 0.25, 0.25, 0], ["O", "4g", 0, 0.2223, 0], ["O", "4h", 0, 0.2142, 0.5], ["O", "4i", 0.3062, 0, 0.0582]], "relaxed_in": "r²SCAN+U (U = 2.7 eV on Mo)", "starting_structure": "a calculated one from the Materials Project"}, "values": {"energy_to_exchange_two_nearby_atoms_eV": null}, "ground_state": {"method": "r²SCAN+U", "program": "dft", "energy_above_hull_meV_per_atom": 9, "magnetic_order": "antiferromagnetic"}, "notes_on_the_results": {"notes": ["Its energy isn't settled. One Sr lies 6.5 Å away, about as far as the supercell reaches, yet its bond to one O, which is 5.1 Å from the defect, goes from 2.55 to 2.90 Å. So the distortion may be that of the defect and its copies together, and a lone one's may differ. The crystal itself has a lower form, into which the defect lets it relax. With both atoms back on their own sites, the supercell of 80 atoms relaxes to 6 meV per atom under the crystal, or 0.44 eV in all. There O has moved furthest, by 0.22 Å, and to within 0.1 Å the space group is P-1. It changes the moments of atoms over 5.0 Å away by up to 0.5 μB, so the supercell has left the crystal's magnetic state. It changes how the orbitals are filled over 5.0 Å away, so the supercell has left the crystal's state. In a supercell of 80 atoms that repeats every 11.2 Å, the calculation gave 4.27 eV for the exchange of Mo–Sr (3.48 Å). The swap is set against the supercell relaxed without it, which lies 0.44 eV under the undistorted crystal. The cell's net moment changed by 6.00 μB. A lone swap's energy in this crystal may be very different, so nothing here counts as a value. A learned potential (PET-OMat) finds the crystal itself ready to distort, as DFT does, so DFT started from the undistorted crystal. Other minima weren't looked for, and one may be lower.", "The remaining notes are on the crystal's structure and ground state.", "The crystal's relaxation began in space group Imma with 10 atoms in the primitive cell, and didn't keep that symmetry.", "The crystal lies 9 meV per atom above another structure of this formula, one from the Materials Project in space group P-1.", "Against the structure on which the magnetic orders were first compared, the lowest one's relaxation strains the crystal by up to 1.3% and shifts atoms by up to 0.09 Å."]}, "run_times": {"this_property": ["The learned potential PET-OMat, relaxations of a supercell with an antisite pair (80 atoms, 3 defect positions): 74 s on 16 vCPUs (AMD EPYC).", "r²SCAN+U relaxation in a fixed cell, 5 runs (80 atoms, 2×2×2 k-mesh, spin-polarised): from 2.3 min (8 steps) to 8.5 min (21 steps) on 16 vCPUs (AMD EPYC), summing to 31 min.", "r²SCAN+U single point, 7 runs (spin-polarised): from 18 s (20 atoms, 192 k-points) to 9.1 min (80 atoms, 48 k-points) on 16 vCPUs (AMD EPYC), summing to 29 min.", "r²SCAN+U single point (20 atoms, 32 k-points, spin-polarised): 21 s on 4 vCPUs (AMD EPYC).", "Together these used 17 vCPU-hours.", "Its runs, timed or not, include those on the perfect crystal."]}}